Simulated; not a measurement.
{"material": "amorphous Ge₃₅Sb₂₀Se₄₅", "family": "selector and phase-change alloys", "design": {"base": "Se", "second": "Sb", "second_percent": 20, "third": "Ge", "third_percent": 35, "fourth": null, "fourth_percent": 0}, "nominal_atomic_percent": {"Ge": 35.0, "Sb": 20.0, "Se": 45.0}, "method": "One cell of this glass, which learned potentials quenched from the melt and DFT then relaxed. One cell's values scatter about the glass's. The melts were cooled under a load, which was chosen to bring six trial glasses near their measured densities. So fast a quench leaves more disorder than a real glass has, and the composition may really crystallise or unmix. VASP then calculated the cells in r²SCAN+rVV10 at one k-point, without spin. A cell counts as relaxed if no force is over 0.15 eV/Å. A learned potential proposes how the ions follow a strain or a field, and directions in which it slides are pinned. That can leave one cell's modulus a fifth too high. The moduli are Voigt's averages, an upper bound. Neighbours are counted within 0.4 Å of the sum of their covalent radii but not across four-membered rings, and their means are over the atoms. The mean bond length averages each kind of bond's median. The formation energy is from the elements' crystals and molecules, whose runs had their own cutoff and k-meshes, with no correction. The electrons' responses are plain r²SCAN's. The spectrum is of independent electrons on a finer mesh, with the empty bands raised by HSE06's shift. Tauc's line is fitted where α is 100,000 to 400,000 per cm. The index is at 1550 nm, from that spectrum alone. The index leaves out the defects' absorption, below the Tauc gap or under 0.25 eV in r²SCAN. A nearly gapless cell's index can be a fifth from the others'.", "check_against_measurements": {"summary": "Against measurements on chalcogenide films and glasses, this method's mean error, and its root-mean-square error in a change, were: density 3% low and 4% (32 cases, and 1 with no value); Young's modulus 14% low and 20% (32 cases); index 7% high and 11% (18 cases); dielectric constant κ 4% high and 24% (8 cases, and 2 with no value); Tauc gap 22% low and 29% (27 cases). Over amorphous materials of all sorts, they were 1% high and 2% for 50 bond lengths, and 1% high and 13% for 53 coordination numbers. Between like materials the Tauc gap did no better than predicting no change. There were too few cases to judge dielectric constant κ. No formation energy or thermal conductivity was compared.", "properties": {"density": {"bar": "met", "least_change_taken_as_resolved": "10%"}, "Young's modulus": {"bar": "missed, with an error in a change of 20%, against a bar of 13% and 44% for predicting no change", "least_change_taken_as_resolved": "22%"}, "refractive index": {"bar": "missed, with an error in a change of 11%, against a bar of 3.5% and 22% for predicting no change", "least_change_taken_as_resolved": "13%"}, "mean bond length": {"bar": "missed, with an error in a change of 2.7% among films, against a bar of 2% and 22% for predicting no change", "least_change_taken_as_resolved": "4%"}, "mean coordination number": {"bar": "missed, with an error in a change of 13% (15% among films), against a bar of 10% and 69% for predicting no change", "least_change_taken_as_resolved": "17%"}}, "failed": {"Tauc gap, between like materials": "an error in a change of 29%, against a bar of 9% and 24% for predicting no change"}}, "atoms_in_the_cell": {"Ge": 35, "Sb": 20, "Se": 45}, "density_g_per_cm3": 5.07, "youngs_modulus_gpa": 32.373, "mean_coordination": 3.0, "mean_bond_length_angstrom": 2.546, "formation_energy_ev_per_atom": -0.097, "static_dielectric_constant": 24.736, "refractive_index": 4.161, "tauc_gap_ev": 0.625, "bulk_modulus_gpa": 23.552, "shear_modulus_gpa": 12.736, "electronic_dielectric_constant": 14.561, "hse06_gap_between_levels_at_gamma_ev": 0.813, "failures": [], "structure_from_the_learned_potential": {"cubic_cell_side_angstrom": 14.035, "positions_angstrom": {"Ge": [[7.778, 5.629, 11.382], [10.546, 0.621, 5.253], [1.297, 1.969, 13.643], [13.049, 11.53, 5.247], [3.268, 13.778, 11.459], [0.334, 8.684, 4.114], [8.529, 13.945, 3.874], [0.864, 10.906, 6.877], [5.853, 8.616, 0.535], [3.227, 10.237, 9.76], [0.878, 9.056, 9.937], [11.62, 3.786, 4.562], [3.89, 5.944, 10.697], [8.366, 0.8, 1.521], [10.751, 2.964, 13.587], [10.832, 8.959, 11.261], [13.156, 0.63, 11.406], [12.543, 9.74, 12.989], [1.328, 3.78, 9.523], [2.066, 8.237, 13.228], [10.128, 6.717, 8.768], [8.603, 11.067, 1.176], [8.293, 6.4, 1.706], [8.806, 7.814, 12.294], [12.866, 1.503, 8.183], [11.64, 10.47, 2.008], [9.589, 4.158, 5.962], [12.524, 4.292, 0.84], [6.26, 13.049, 4.389], [13.653, 3.871, 6.024], [5.11, 5.42, 4.003], [7.291, 3.004, 1.11], [1.063, 3.859, 12.02], [0.269, 6.359, 3.301], [4.611, 10.351, 6.563]], "Sb": [[4.747, 3.663, 1.972], [9.28, 0.375, 10.863], [5.898, 12.891, 8.989], [4.818, 12.058, 2.314], [3.819, 1.112, 13.737], [2.601, 1.747, 8.266], [13.76, 5.922, 13.151], [3.378, 2.164, 4.108], [3.994, 7.791, 6.09], [0.654, 3.018, 1.918], [4.303, 4.093, 6.13], [11.752, 5.813, 2.88], [8.468, 8.021, 3.796], [9.902, 10.517, 9.248], [7.875, 11.902, 10.869], [1.338, 10.588, 2.441], [1.77, 5.617, 1.206], [6.798, 2.618, 5.751], [8.32, 0.141, 8.14], [1.144, 13.785, 9.792]], "Se": [[13.21, 8.641, 0.994], [10.447, 0.725, 0.334], [2.279, 5.901, 8.965], [8.419, 8.378, 8.793], [2.944, 11.966, 7.609], [12.057, 7.34, 10.022], [9.991, 7.112, 0.2], [7.154, 2.462, 8.252], [7.152, 9.52, 12.751], [0.76, 10.312, 12.163], [3.645, 9.497, 0.683], [5.24, 9.405, 8.742], [13.891, 0.065, 13.602], [13.365, 12.294, 2.988], [11.525, 11.682, 13.851], [4.988, 0.974, 10.272], [6.941, 6.53, 5.239], [0.575, 1.634, 6.298], [13.555, 10.785, 8.782], [11.512, 13.147, 10.511], [3.457, 4.316, 12.348], [6.169, 6.267, 0.534], [11.567, 12.871, 6.542], [12.207, 9.315, 4.965], [10.601, 2.126, 7.204], [11.975, 1.602, 3.627], [2.972, 13.818, 1.757], [9.515, 11.824, 3.435], [4.942, 0.564, 5.684], [9.377, 4.736, 9.812], [8.281, 3.513, 12.913], [3.04, 11.472, 4.214], [5.992, 5.462, 9.737], [7.109, 13.061, 0.522], [6.727, 9.626, 2.576], [10.803, 6.223, 6.553], [3.965, 8.125, 11.617], [3.765, 7.366, 3.556], [11.98, 2.756, 11.474], [6.732, 11.268, 5.947], [8.763, 4.22, 2.544], [1.323, 5.299, 5.236], [4.107, 11.56, 11.63], [1.352, 8.553, 6.383], [13.196, 4.128, 8.445]]}}, "structure_relaxed_by_dft": {"cubic_cell_side_angstrom": 14.085, "positions_angstrom": {"Ge": [[7.348, 5.526, 11.335], [10.589, 0.672, 5.314], [1.51, 2.025, 13.693], [13.136, 11.55, 5.224], [3.049, 13.883, 11.493], [0.385, 8.649, 4.185], [8.621, 13.901, 3.983], [0.875, 10.926, 6.857], [5.815, 8.688, 0.556], [3.189, 10.191, 9.852], [0.751, 9.059, 9.874], [11.655, 3.87, 4.664], [3.863, 6.089, 10.479], [8.506, 0.697, 1.664], [10.824, 2.819, 13.816], [10.708, 8.97, 11.431], [13.194, 0.77, 11.457], [12.502, 9.731, 13.029], [1.387, 3.714, 9.534], [1.958, 8.283, 13.207], [10.153, 6.783, 8.874], [8.646, 10.999, 1.219], [8.204, 6.425, 1.752], [8.603, 7.732, 12.265], [13.035, 1.127, 8.024], [11.649, 10.507, 2.021], [9.654, 4.265, 6.144], [12.622, 4.183, 0.889], [6.298, 13.082, 4.419], [13.718, 3.788, 6.106], [5.404, 5.529, 3.836], [7.478, 2.892, 1.224], [1.27, 3.888, 12.039], [0.307, 6.315, 3.379], [4.577, 10.382, 6.58]], "Sb": [[4.856, 3.377, 1.664], [9.284, 0.389, 10.949], [5.908, 12.905, 9.022], [4.852, 12.055, 2.308], [4.032, 1.088, 13.83], [2.732, 1.706, 8.267], [13.879, 5.836, 13.251], [3.581, 2.165, 4.01], [4.214, 7.731, 6.059], [0.768, 3.033, 1.943], [4.408, 4.146, 5.984], [11.841, 5.801, 2.872], [8.469, 8.119, 3.839], [9.956, 10.635, 9.393], [7.861, 11.932, 10.972], [1.32, 10.502, 2.391], [1.835, 5.67, 1.271], [6.968, 2.748, 5.813], [8.32, 0.167, 8.225], [0.984, 13.932, 9.655]], "Se": [[13.146, 8.578, 0.945], [10.59, 0.577, 0.514], [2.081, 5.944, 8.946], [8.534, 8.536, 8.748], [2.906, 12.03, 7.57], [12.029, 7.349, 10.24], [9.853, 7.203, 0.23], [7.13, 2.481, 8.317], [7.15, 9.672, 12.881], [0.645, 10.311, 12.139], [3.548, 9.54, 0.661], [5.263, 9.541, 8.766], [0.014, 0.132, 13.574], [13.45, 12.297, 2.978], [11.57, 11.709, 13.903], [4.81, 1.006, 10.216], [6.923, 6.896, 5.529], [0.637, 1.58, 6.164], [13.508, 10.786, 8.701], [11.582, 13.294, 10.541], [3.637, 4.467, 12.223], [6.102, 6.321, 0.566], [11.696, 12.949, 6.554], [12.271, 9.332, 4.928], [10.602, 2.126, 7.254], [11.879, 1.724, 3.625], [2.989, 13.712, 1.605], [9.645, 11.807, 3.481], [5.052, 0.646, 5.677], [9.216, 4.849, 9.81], [8.535, 3.539, 13.231], [3.019, 11.444, 4.137], [5.898, 5.913, 9.347], [7.231, 13.062, 0.567], [6.71, 9.679, 2.654], [10.992, 6.248, 6.716], [3.885, 8.227, 11.583], [3.824, 7.479, 3.559], [11.872, 2.801, 11.602], [6.725, 11.373, 6.051], [8.687, 4.29, 2.772], [1.35, 5.244, 5.309], [3.968, 11.678, 11.635], [1.413, 8.586, 6.416], [13.275, 3.912, 8.527]]}}, "run_times": ["melt and quench on a learned NEP in LAMMPS, and an anneal on PET-MAD-S 1.6, 6 runs (100 atoms): 1,233 to 1,343 s each on 4 vCPUs (AMD EPYC).", "r²SCAN+rVV10 relaxation in VASP, 6 runs (100 atoms): 557 to 1,734 s each on 16 vCPUs (AMD EPYC).", "r²SCAN response to a field in VASP, 4 runs (100 atoms): 2,165 to 5,392 s each on 16 vCPUs (AMD EPYC).", "r²SCAN+rVV10 force constants in VASP, 4 runs (100 atoms): 518 to 764 s each on 16 vCPUs (AMD EPYC).", "r²SCAN+rVV10 elastic constants in VASP, 6 runs (100 atoms): 905 to 1,393 s each on 16 vCPUs (AMD EPYC).", "HSE06 levels in VASP, 4 runs (100 atoms): 218 to 259 s each on 16 vCPUs (AMD EPYC).", "r²SCAN optical spectrum in VASP, 4 runs (100 atoms): 430 to 643 s each on 16 vCPUs (AMD EPYC, Intel Xeon)."]}